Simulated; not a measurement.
{"formula": "PbMgSn2Cl8", "space_group": "P2/m", "property": "spin–orbit splittings at the band edges", "method": {"name": "r²SCAN with spin–orbit coupling", "program": "dft", "known_error": "In our tests on 11 semiconductors with no atom heavier than tellurium, r²SCAN's split-off energies were typically 5% under the measured ones (in Carrier and Wei, arXiv:cond-mat/0403409), while its gaps are usually too narrow, and its spin splittings have had only one test against measurement (Sakano et al., arXiv:1205.3005)."}, "notes": ["The bands, and so the gap, were made self-consistent with spin–orbit coupling, with no atom moved.", "The crystal has an inversion, which with time reversal keeps every level twofold, so no band's spins are split.", "Coordinates of k are in the reciprocal axes of the conventional cell.", "The remaining notes are on the crystal's structure and ground state.", "Without spin–orbit coupling, the gap in r²SCAN+rVV10 of a halide of Tl or Pb is typically about 10% too narrow.", "With spin–orbit coupling a gap in r²SCAN+rVV10 is usually too narrow, so it needn't be nearer the real one than the gap without."], "values": {"r²SCAN_gap_without_the_coupling_eV": 3.16, "r²SCAN_gap_with_the_coupling_eV": 2.68, "valence_top_at": "zone-boundary point k = (0.5, 0, 0)", "conduction_bottom_at": "zone-boundary point k = (0.5, 0, 0)", "valence_spin_splitting_meV": 0, "valence_spin_splitting_coefficient_α_eV_Å": 0, "conduction_spin_splitting_meV": 0, "conduction_spin_splitting_coefficient_α_eV_Å": 0}, "structure": {"cell": {"a": 6.255, "b": 8.284, "c": 6.499, "beta": 90.34}, "sites": [["Pb", "1a", 0, 0, 0], ["Mg", "1b", 0, 0.5, 0], ["Sn", "2l", 0.5, 0.2644, 0.5], ["Cl", "2m", 0.2564, 0, 0.6369], ["Cl", "2n", 0.2241, 0.5, 0.6775], ["Cl", "4o", 0.2354, 0.279, 0.1436]], "relaxed_in": "r²SCAN+rVV10", "starting_structure": "a calculated one from the Alexandria database"}, "ground_state": {"method": "r²SCAN+rVV10", "program": "dft", "energy_above_hull_meV_per_atom": 77, "magnetic_order": "none"}, "notes_on_the_results": {"notes": ["Without the coupling, neither edge is a threefold level that lies clear of the other bands, so no split-off energy is given."]}, "run_times": {"this_property": ["r²SCAN single point, 2 runs (12 atoms): 7 s (36 k-points) and 18 s (108 k-points) on 4 vCPUs.", "r²SCAN single point with band energies (12 atoms, 36 k-points, bands at 75 k-points): 10 s on 16 vCPUs (Intel Xeon).", "r²SCAN single point with band energies (12 atoms, 36 k-points, bands at 35 k-points): 16 s on 4 vCPUs (Intel Xeon).", "r²SCAN+SOC single point with band energies (12 atoms, 36 k-points, with a search for the band edges over many further k-points): 14 s on 16 vCPUs (Intel Xeon).", "Together these used 9.1 vCPU-minutes."]}}